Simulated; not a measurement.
{"formula": "Mg6PdIn3", "space_group": "P2_1/m", "property": "Bader charges", "method": {"name": "r²SCAN, with Bader's analysis of the density", "program": "our DFT code", "known_error": "In our tests on over 100 crystals, our DFT code's and VASP's mean charges of an element differed by 0.01 e in the median, and by about 0.3 e at most, in perchlorates, where our DFT code's match a calculation with all the electrons."}, "notes": ["Sites are numbered by element in the order of the structure's list, and are given only where an element's atoms differ by 0.05 e or more.", "A Bader charge is not an oxidation state: in a salt it's usually smaller, and in an alloy it also counts how the atoms share the space.", "Our own script averages the atoms' charges, and gives any maximum of the density on a bond between two like atoms of a non-metal or metalloid to those atoms.", "Electrons between the atoms, as in an electride, count as an atom's unless the density has a maximum there."], "structure": {"cell": {"a": 9.341, "b": 4.514, "c": 10.044, "beta": 95.25}, "sites": [["Mg", "2e", 0.0536, 0.25, 0.3848], ["Mg", "2e", 0.1438, 0.25, 0.6948], ["Mg", "2e", 0.1994, 0.25, 0.9873], ["Mg", "2e", 0.4466, 0.25, 0.5954], ["Mg", "2e", 0.6675, 0.25, 0.1956], ["Mg", "2e", 0.8791, 0.25, 0.8375], ["Pd", "2e", 0.9432, 0.25, 0.1246], ["In", "2e", 0.3477, 0.25, 0.2838], ["In", "2e", 0.5449, 0.25, 0.901], ["In", "2e", 0.7588, 0.25, 0.505]], "relaxed_in": "r²SCAN", "starting_structure": "a calculated one from the Alexandria database"}, "values": {"mean_charges_e": {"Mg": 1.39, "Pd": -3.69, "In": -1.56}, "charges_of_unlike_sites_e": {"Mg1": 1.4, "Mg2": 1.22, "Mg3": 1.47, "Mg4": 1.38, "Mg5": 1.42, "Mg6": 1.48, "In1": -1.19, "In2": -1.13, "In3": -2.36}, "mean_basin_volumes_Å3": {"Mg": 8.1, "Pd": 46.3, "In": 38.6}}, "ground_state": {"method": "r²SCAN", "program": "our DFT code", "energy_above_hull_meV_per_atom": 39, "magnetic_order": "none"}, "run_times": {"this_property": ["Our DFT code, r²SCAN single point with Bader charges (20 atoms, 210 k-points): 14 s on 16 vCPUs (AMD EPYC)."]}}